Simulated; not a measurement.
{"material": "amorphous As₇Sb₇Te₈₆", "family": "infrared chalcogenide glasses", "design": {"base": "Te", "second": "Sb", "second_percent": 7, "third": "As", "third_percent": 7, "fourth": null, "fourth_percent": 0}, "nominal_atomic_percent": {"As": 7.0, "Sb": 7.0, "Te": 86.0}, "method": "One cell of this glass. A learned potential (a NEP) made a melt of about 100 atoms at 1400 K. The DFT code then cooled it on r²SCAN+rVV10's own forces, from 1200 to 300 K at 14 K/ps under 0.3 GPa, at Γ, with large-core PAW datasets, a cutoff of 300 eV, a smearing of 0.15 eV, steps of 12 fs and a loose convergence of the electrons. It then relaxed the atoms and the volume at 0 K, with its usual datasets. One cell's values scatter about the glass's. The load was chosen to bring six trial glasses near their measured densities when a learned potential cooled them. So fast a quench leaves more disorder than a real glass has, and the composition may really crystallise or unmix. The DFT code calculated the cells in r²SCAN+rVV10 at Γ, without spin. A cell counts as relaxed if no force is over 0.15 eV/Å. A learned potential proposes how the ions follow a strain or a field, and directions in which it slides are pinned. That can leave one cell's modulus a fifth too high. The moduli are Voigt's averages, an upper bound. Neighbours are counted within 0.4 Å of the sum of their covalent radii but not across four-membered rings, and their means are over the atoms. The mean bond length averages each kind of bond's median. The formation energy is from the elements' crystals, in the same build and at the same cutoff but on their own k-meshes, with no correction. The electrons' responses are plain r²SCAN's. ε∞ and the Born charges are by perturbation theory, on a shifted 2×2×2 mesh. The spectrum is the DFT code's, of independent electrons on a 2×2×2 mesh, with the empty bands raised by HSE06's shift. Tauc's line is fitted where α is 100,000 to 400,000 per cm. The index is at 1550 nm, from that spectrum alone. The index leaves out the defects' absorption, below the Tauc gap or under 0.25 eV in r²SCAN. From that cut up to the foot of the range of Tauc's fit, or to 0.2 eV above the cut if that is higher, ε₂ is capped by a curve of Tauc's form, (1 − cut/E)², which is scaled to meet the spectrum there, so that ε₂ falls to zero with no step. That shape is a choice. The cut, and the share of ε₂ that the cap keeps, are the whole glass's. A nearly gapless cell's index can be a fifth from the others'. In plain r²SCAN this cell's gap is 0.70 eV at Γ, but 0.55 eV on the spectrum's mesh, so a gap at Γ overstates its band gap.", "check_against_measurements": "None of these values has been checked against measurements.", "atoms_in_the_cell": {"As": 7, "Sb": 7, "Te": 86}, "density_g_per_cm3": 5.701, "youngs_modulus_gpa": null, "mean_coordination": 2.26, "mean_bond_length_angstrom": 2.807, "formation_energy_ev_per_atom": 0.099, "static_dielectric_constant": 32.994, "refractive_index": 4.768, "tauc_gap_ev": 0.659, "bulk_modulus_gpa": null, "shear_modulus_gpa": null, "electronic_dielectric_constant": 18.921, "hse06_gap_between_levels_at_gamma_ev": 0.997, "failures": [], "structure_relaxed_by_dft": {"cubic_cell_side_angstrom": 15.322, "positions_angstrom": {"As": [[3.767, 13.666, 5.284], [1.973, 14.775, 6.518], [9.079, 11.176, 9.075], [9.787, 3.316, 3.662], [8.584, 7.167, 4.787], [4.174, 13.782, 2.107], [6.978, 14.151, 7.174]], "Sb": [[6.966, 1.422, 0.866], [2.549, 6.611, 8.011], [10.945, 0.355, 0.394], [4.17, 9.114, 14.122], [12.847, 1.95, 8.26], [14.867, 9.828, 8.69], [1.91, 4.821, 11.832]], "Te": [[11.489, 9.161, 12.827], [0.123, 14.12, 10.145], [0.366, 6.574, 13.392], [14.363, 14.689, 13.851], [6.915, 9.798, 10.013], [14.974, 11.333, 3.846], [11.244, 0.31, 11.113], [4.86, 0.821, 5.209], [1.524, 13.635, 2.227], [12.425, 11.003, 8.124], [14.38, 11.771, 11.244], [3.651, 6.727, 10.637], [4.988, 12.484, 7.296], [4.375, 1.126, 2.249], [3.597, 15.294, 9.633], [9.067, 0.482, 2.615], [13.054, 2.456, 5.448], [7.574, 4.319, 2.727], [12.876, 2.182, 1.483], [12.478, 4.475, 11.046], [3.003, 7.868, 4.605], [1.992, 9.297, 12.069], [8.667, 2.706, 10.281], [7.517, 11.944, 3.751], [14.29, 8.95, 0.973], [10.689, 5.607, 5.025], [7.975, 9.744, 14.347], [14.724, 7.922, 6.327], [14.752, 5.611, 3.319], [13.535, 13.882, 1.07], [5.705, 1.012, 8.12], [5.308, 2.645, 12.646], [10.022, 7.057, 9.952], [11.394, 6.706, 14.341], [12.839, 14.393, 8.25], [12.951, 2.081, 12.43], [1.092, 3.121, 6.313], [4.665, 8.081, 6.908], [1.488, 0.656, 13.628], [6.177, 8.203, 1.842], [12.077, 15.258, 4.482], [6.123, 3.989, 5.162], [8.206, 2.209, 6.147], [10.148, 11.814, 0.951], [7.568, 10.664, 6.244], [12.618, 6.735, 7.782], [8.597, 12.115, 13.049], [1.813, 10.752, 5.45], [6.499, 5.871, 14.55], [9.551, 2.604, 14.455], [7.518, 6.933, 8.819], [5.252, 10.715, 2.926], [5.355, 0.03, 11.766], [8.315, 13.646, 9.395], [9.003, 0.248, 12.875], [8.849, 8.261, 2.379], [10.676, 11.68, 11.179], [10.505, 14.604, 6.669], [12.323, 11.18, 14.6], [1.178, 7.468, 1.909], [1.726, 3.9, 3.481], [0.848, 0.128, 4.199], [4.335, 13.446, 14.847], [2.406, 10.065, 0.757], [9.985, 5.331, 12.282], [1.022, 12.586, 7.663], [0.0, 4.783, 9.693], [11.016, 4.254, 1.421], [13.838, 7.565, 10.204], [9.81, 9.012, 6.195], [3.48, 3.984, 7.461], [1.364, 2.711, 0.132], [11.582, 12.168, 3.309], [3.735, 6.311, 14.48], [7.066, 7.789, 12.5], [0.308, 1.97, 8.991], [12.519, 7.767, 2.684], [9.57, 3.834, 7.916], [6.321, 4.286, 10.561], [0.658, 11.317, 13.564], [3.165, 11.128, 10.237], [14.555, 4.31, 14.68], [5.454, 11.787, 11.585], [6.943, 13.909, 0.181], [4.012, 5.577, 3.314], [12.88, 9.813, 4.964]]}}, "notes_on_the_results": {"why_null": "Values of youngs_modulus_gpa, bulk_modulus_gpa and shear_modulus_gpa that aren't known to be sound are left out."}, "run_times": ["melt and quench on a learned NEP in LAMMPS, and an anneal on PET-MAD-S 1.6, of which only 4 hot melts are used here, 6 runs (100 atoms): 735 to 903 s each on 4 vCPUs (AMD EPYC, Intel Xeon).", "r²SCAN+rVV10 dynamics in the DFT code, for one of a quench's four stages, 16 runs (100 atoms): 175 to 236 s each on one H100.", "r²SCAN+rVV10 relaxation, 4 runs (100 atoms): 294 to 468 s each on 8 vCPUs (Intel Xeon).", "r²SCAN optical spectrum and HSE06 levels in the DFT code, 4 runs (100 atoms): 163 to 254 s each on 16 vCPUs (AMD EPYC, Intel Xeon).", "r²SCAN+rVV10 elastic constants in the DFT code, with the ions' moves proposed by the learned potential PET-MAD-S 1.6, 4 runs (100 atoms): 206 to 640 s each on 16 vCPUs (AMD EPYC, Intel Xeon).", "r²SCAN response to a field in the DFT code, 3 runs (100 atoms): 26 to 51 s each on one H100.", "r²SCAN+rVV10 force constants in the DFT code, along moves proposed by the learned potential PET-MAD-S 1.6, 3 runs (100 atoms): 209 to 275 s each on 16 vCPUs (AMD EPYC, Intel Xeon)."]}